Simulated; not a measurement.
{"formula": "NaUO2Br2", "space_group": "Amm2", "property": "electric field gradients and quadrupole couplings", "method": {"name": "r²SCAN+U (U = 1 eV on uranium)", "program": "dft", "known_error": "In our tests on 74 crystals, none a known magnet or with a U, 83 quadrupole couplings lay typically 10% from the measured ones, but small ones can be far off, and in four salts with nearly degenerate d orbitals Fe's Mössbauer splittings were mostly 1.6 to 3 times too large."}, "notes": ["The gradients are for atoms at rest. Vzz is the tensor's principal value of largest size. A coupling is the size of eQVzz/h, for the isotope's tabulated quadrupole moment Q (Stone, IAEA, INDC(NDS)-0833, 2021). A site's number counts its element's sites in the structure's order.", "Spin–orbit coupling is left out, which can move the gradients at and beside U. In our tests it moved some heavy elements' by next to nothing, and Bi's in Bi₂Se₃ by over half.", "The gradients are those of the magnetic state, whose order, uneven filling of the orbitals or slight distortion can give a site a gradient or an asymmetry that the structure's symmetry forbids. Where it makes a site's atoms differ, the largest is given. An NQR line leaves out the hyperfine field of that order, which would split it.", "The remaining notes are on the crystal's structure and ground state.", "The ground state's moments on uranium are the spins alone, without the orbital moments that spin–orbit coupling brings. The real moments on uranium, and their order, may be quite different, or they may vanish.", "In our tests on UO₂, CeO₂ and CeF₃, the gap in r²SCAN+U was about 1 to 3 eV too narrow (against the measured gaps in Chen and Kaltsoyannis, J. Phys. Chem. C 126, 11426, 2022; Lukens et al., Chemical Science, 2023; and Itoh et al., Journal of Luminescence, 2009).", "With spin–orbit coupling a gap in r²SCAN+U is usually too narrow, so it needn't be nearer the real one than the gap without.", "r²SCAN+U can choose the wrong magnetic order, or give one to a crystal that really has none."], "caution": "The crystal's structure or ground state is in some doubt; see the notes after the results.", "values": {"sites": {"Na": {"Vzz_1e21_V_per_m2": 0.45, "asymmetry": 0.78, "isotope": "23Na", "quadrupole_coupling_size_MHz": 1.12, "highest_NQR_line_MHz": 0.617}, "U": {"Vzz_1e21_V_per_m2": null}, "O1": {"Vzz_1e21_V_per_m2": -3.37, "asymmetry": 0.72, "isotope": "17O", "quadrupole_coupling_size_MHz": 2.08, "highest_NQR_line_MHz": 0.578}, "O2": {"Vzz_1e21_V_per_m2": -3.31, "asymmetry": 0.77, "isotope": "17O", "quadrupole_coupling_size_MHz": 2.05, "highest_NQR_line_MHz": 0.564}, "Br1": {"Vzz_1e21_V_per_m2": 13.9, "asymmetry": 0.51, "Vzz_axis": "along c (towards a neighbouring U)", "isotope": "79Br", "quadrupole_coupling_size_MHz": 104, "highest_NQR_line_MHz": 54.0}, "Br2": {"Vzz_1e21_V_per_m2": 6.64, "asymmetry": 0.32, "Vzz_axis": "along c (towards a neighbouring U)", "isotope": "79Br", "quadrupole_coupling_size_MHz": 49.6, "highest_NQR_line_MHz": 25.2}}}, "structure": {"cell": {"a": 4.13, "b": 4.141, "c": 17.986}, "sites": [["Na", "2a", 0, 0, 0], ["U", "2b", 0.5, 0, 0.2733], ["O", "2a", 0, 0, 0.2768], ["O", "2b", 0.5, 0, 0.7774], ["Br", "2b", 0.5, 0, 0.1154], ["Br", "2b", 0.5, 0, 0.4368]], "relaxed_in": "r²SCAN+U (U = 1 eV on uranium)", "starting_structure": "a calculated one, made by putting other elements into a structure from the Materials Project or the Crystallography Open Database and relaxing it with the learned potential PET-OMat"}, "ground_state": {"method": "r²SCAN+U", "program": "dft", "energy_above_hull_meV_per_atom": 43, "magnetic_order": "antiferromagnetic"}, "notes_on_the_results": {"notes": ["In 10²¹ V/m², Vzz comes out as +72.1 (asymmetry 0.01) at U. That isn't given as a value, since the f shell may be partly filled, and this calculation can't be relied on for which of its orbitals are filled.", "By Löwdin's projections, Br1's p orbital along the axis of Vzz holds 1.73 electrons, and the two across it 1.89 each on average; Br2's p orbital along the axis of Vzz holds 1.77 electrons, and the two across it 1.89 each on average. These counts move charge from anions to cations, so they compare only between sites with like neighbours, and to about 0.03 electron. In our tests an imbalance of under 0.2 electron followed the gradient poorly.", "The remaining notes are on the crystal's structure and ground state.", "The electrons with a U may settle in several states, and this is the lowest that a search found in this cell."]}, "run_times": {"this_property": ["r²SCAN+U single point with electric field gradients (12 atoms, 192 k-points, spin-polarised): 37 s on 16 vCPUs (AMD EPYC).", "r²SCAN+U single point (12 atoms, 192 k-points, spin-polarised): 2.4 min on 16 vCPUs (Intel Xeon).", "Together these used 48 vCPU-minutes."]}}